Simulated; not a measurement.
{"subject": "A step of wet etching: the Sn–O bond of Sn(OH)₃–OSn(OH)₃, attacked in water by HF, with 2 further water molecules", "context": "The cluster is a free molecule that stands for one site of SnO₂, with no lattice to hold it. A metal starts with at most four neighbours here, fewer than it has in many solids, and so may react far more easily than its film. Its levels include its uptake of water, which is taken to be fast, so they aren't like for like with a nonmetal's. It can take up only the case's own few waters, which it shares with any second metal, so it may still have too few. The etchant is met in dilute HF. Clusters and etchants are crossed systematically, so this needn't be a workable etch, and one step's rate isn't a film's etch rate.", "cluster_smiles": "[OH][Sn]([OH])([OH])[O:2][Sn:1]([OH])([OH])[OH]", "etchant_smiles": "[FH:3]", "numbered_atoms": "1 is the centre, 2 leaves it, and 3 or an atom like it attacks. Protons on N, O, S and halogens are free to move, so the names are of the starting forms.", "total_charge": 0, "method": {"search": "A learned potential (OrbMol-v2), with a correction for the solvent that we fitted to DFT, searched at random for the complexes, intermediates and saddles, with protons passing directly or by way of the other molecules. It kept only paths on which the named etchant breaks the named bond, though a water may bind the centre too, and which leave the cluster's other bonds whole. So an attack by another of the molecules, on another bond or on a capping group may be faster. It also left out structures with a further bridge to a metal, which can be much lower. Most of that search ran on a quicker network that we taught to copy the potential, which then refined the lowest. A second search tried more of the waters on each metal, and other ways of sharing them and their protons, at the minima and saddles of the likelier paths, and a third did so again at those that then seemed to decide the barrier. DFT converged those that seemed clearly lower, and ωB97M-V chose among them. B3LYP-D4 binds each of a metal's ligands about 10 kJ/mol more weakly than ωB97M-V. That, and its liking for H₃O⁺, were then allowed for in choosing those forms, the paths and the side wells. All structures are closed shells, so no path by way of radicals, or of the solid's own electrons and holes, was searched.", "structures_and_vibrations": "B3LYP-D4 in PySCF, in a C-PCM continuum of water with SMD's radii (but at least 2 Å for metals), then converged the lowest candidates, followed each saddle downhill to both its ends by relaxations in short steps, and gave the vibrations, by differences of its forces. Its basis is def2-SVP on H to F, and def2-TZVP on heavier atoms without the main groups' f functions, with diffuse functions on N, chalcogens and halogens. Every structure, vibration and energy here is from DFT or beyond. ", "energies": "Final energies are single points by PySCF, in the def2-TZVPD basis with density fitting, in SMD's continuum of water at 25 °C, with SMD18's radii for Br and I and at least 2 Å for each metal. Elements past Kr have def2's scalar-relativistic core potentials, and there is no other relativity, no spin–orbit coupling and no counterpoise correction. The second continuum is C-PCM, with 1.2 times the van der Waals radii (1.32 Å for H, and at least 2.4 Å for metals) and no surface tensions. The values in a vacuum are on the same structures. There most ions with two or more negative charges don't bind their last electrons, which only the basis holds in. CCSD(T) is a composite estimate of its basis limit in a vacuum, with ωB97M-V's solvation energy added: Hartree–Fock in quadruple zeta, MP2's correlation extrapolated from triple and quadruple zeta (both by PySCF), and Psi4's DLPNO-CCSD(T) less its local MP2 in triple zeta, with its normal cut-offs, but for a tight one on pairs and looser ones on triples. The bases are jun-cc-pV(n+d)Z for H, B to F and Al to Cl, cc-pwCVnZ for the d block, and aug-cc-pwCVnZ less its highest diffuse shell for the heavier p block, with core potentials from Cu on. The d block's outer cores and the heavier p block's d shells are correlated, and other cores are frozen. On 14 small reactions of ours, the local approximation was 0.014 eV (0.6% of their mean size) from canonical CCSD(T) on average, and at most 0.04 eV (3%), and bound every complex a little too weakly.", "charges_and_bond_orders": "Charges, Wiberg's bond orders (both in intrinsic atomic orbitals) and frontier levels are ωB97M-V's in SMD. Atoms are numbered by their lines in that point's own structure, and angles are in degrees.", "free_energies": "A free energy adds to each method's energy the zero-point and thermal terms of a rigid rotor and harmonic oscillator, with Grimme's free-rotor entropy for soft modes, at 1 mol/L. Each state is the lowest arrangement that was found for it, with no symmetry number or entropy of conformers, so values are for one bond. Changes of conformer and of hydrogen bonds, the moves of protons away from an intermediate's centre or within the reactants' and products' complexes, and a metal's uptake of water are all taken to be fast.", "barriers_and_rates": "The barrier is the largest rise in free energy along the path, from the separate reactants, their complex, or any intermediate that is reached before that rise's top. B3LYP-D4, with estimated thermal terms, judges which minima off the path are so reached. But where such a minimum seemed deep enough to raise the barrier, and its way in lay within about 30 kJ/mol of that top, ωB97M-V at 25 °C settles it for all methods. Every method's barrier is along the path that is lowest by ωB97M-V, which needn't be its own lowest. Rates are Eyring's, with no tunnelling or recrossing. The continuum is that of pure water at 25 °C at every temperature, which is a rough stand-in for a hot or concentrated bath, and its own entropy is counted in the energy. Bringing molecules together costs a gas's entropy here, so a barrier from the separate reactants probably grows too fast with temperature, by roughly 15 kJ/mol in 100 K, and these rates give no reliable activation energy."}, "known_errors": "These calculations missed their check against measurements, in every method. On 31 measured rates of molecules in water, ωB97M-V's barriers are 13 kJ/mol (17%) off on average, which is over a hundredfold in rate. It orders 49 of 53 clearly different pairs of molecules' rates rightly, but its differences are about as far off as the measured ones are large. Against 19 etch rates of Si, Ge and their compounds, each taken as one site's barrier, it's 27 kJ/mol (30%) off, and orders only 16 of 21 clear pairs rightly, so it doesn't predict selectivities. Its 22 activation energies are 30 kJ/mol (51%) too low on average. No molecule tested an oxidation, fluoride's attack on Si, or any bond of Si or Ge but Si–O, and nothing tested HfO₂, ZrO₂, a low-k film or any III–V compound but AlN. For metals, ωB97M-V's barriers are 15 kJ/mol (29%) too low on average for eight exchanges on dissolved Al and Ga. Against nine etch rates of metals' oxides they are 44 (54%) too low, and order only 8 of 14 clear pairs rightly. In our own tests, three new searches in place of the one, with an earlier and less thorough way of following them up, moved 102 barriers by 4 kJ/mol (6%) on average, 13 of them by over 10, and by at most 26. Converging and vibrating the structures again in a triple-zeta basis on every atom moved 21 smaller cases' barriers by 1.2 kJ/mol (1.4%) on average, and by at most 4. The forces leave out the grid's response. Adding it, on a finer grid, moved 34 structures' free energies by 0.3 kJ/mol on average (0.4% of a typical barrier), and by at most 3.", "separate_reactants": {"about": "The zero of every level is the cluster alone at 1 mol/L, and the etchant together with its waters at 1 mol/L, each in the continuum. Its metal has taken up no more water there, so the other levels include any that it then binds.", "cluster": {"centre": "Sn6", "centre's_charge": 2.04, "centre's_neighbours": [{"atoms": "Sn6–O5", "group": "O(Sn), which leaves", "length_ang": 1.967, "bond_order": 0.71, "charge": -1.03, "hydrogen_bonds_accepted": 0}, {"atoms": "Sn6–O7", "group": "OH", "length_ang": 1.975, "bond_order": 0.72, "charge": -0.91, "hydrogen_bonds_accepted": 0, "angle_from_the_leaving_atom": 105}, {"atoms": "Sn6–O8", "group": "OH", "length_ang": 1.995, "bond_order": 0.66, "charge": -0.9, "hydrogen_bonds_accepted": 1, "angle_from_the_leaving_atom": 103}, {"atoms": "Sn6–O9", "group": "OH", "length_ang": 1.979, "bond_order": 0.71, "charge": -0.91, "hydrogen_bonds_accepted": 0, "angle_from_the_leaving_atom": 114}], "highest_filled_eV": -11.376, "lowest_empty_eV": -0.592}, "etchant_with_its_waters": {"molecules": "HF + 2 H₂O", "highest_filled_eV": -11.916}}, "mechanism": "binding first: the metal takes a new group, beside its waters or in place of one, and the bond breaks afterwards", "lowest_path_found": [{"point": "the reactants' complex", "molecules": "Sn₂H₁₀O₉ + HF", "free_energy_at_25_C_kJ_per_mol": {"ωB97M-V": -35.7, "PBE0-D3(BJ)": -26.5, "r²SCAN-D4": -46.6, "LC-ωPBE-D3(BJ)": -30.5, "ωB97M-V in C-PCM": -36.2}, "energy_without_thermal_terms_by_ωB97M-V_kJ_per_mol": -105.3, "centre": "Sn6", "centre's_charge": 2.01, "centre's_neighbours": [{"atoms": "Sn6–O5", "group": "OH(Sn), which leaves", "length_ang": 2.072, "bond_order": 0.48, "charge": -0.84, "hydrogen_bonds_accepted": 0}, {"atoms": "Sn6–O7", "group": "OH", "length_ang": 1.986, "bond_order": 0.69, "charge": -0.93, "hydrogen_bonds_accepted": 0, "angle_from_the_leaving_atom": 118}, {"atoms": "Sn6–O8", "group": "OH₂", "length_ang": 2.184, "bond_order": 0.36, "charge": -0.72, "hydrogen_bonds_accepted": 0, "angle_from_the_leaving_atom": 84}, {"atoms": "Sn6–O11", "group": "OH", "length_ang": 2.018, "bond_order": 0.63, "charge": -0.95, "hydrogen_bonds_accepted": 0, "angle_from_the_leaving_atom": 92}, {"atoms": "Sn6–O12", "group": "OH", "length_ang": 1.989, "bond_order": 0.68, "charge": -0.93, "hydrogen_bonds_accepted": 0, "angle_from_the_leaving_atom": 113}]}, {"point": "saddle 1", "what": "Between the two ends of its descents, Sn6–F10 forms and H16 moves from F10 to O1.", "unstable_mode_per_cm": "62i", "that_mode_mostly_changes": ["Sn6–F10"], "free_energy_at_25_C_kJ_per_mol": {"ωB97M-V": -33.1, "PBE0-D3(BJ)": -20.6, "r²SCAN-D4": -43.2, "LC-ωPBE-D3(BJ)": -26.9, "ωB97M-V in C-PCM": -38.9}, "energy_without_thermal_terms_by_ωB97M-V_kJ_per_mol": -99.9, "centre": "Sn6", "centre's_charge": 1.99, "centre's_neighbours": [{"atoms": "Sn6–O5", "group": "OH(Sn), which leaves", "length_ang": 2.082, "bond_order": 0.47, "charge": -0.84, "hydrogen_bonds_accepted": 0}, {"atoms": "Sn6–O7", "group": "OH", "length_ang": 1.987, "bond_order": 0.68, "charge": -0.93, "hydrogen_bonds_accepted": 0, "angle_from_the_leaving_atom": 108}, {"atoms": "Sn6–O8", "group": "OH₂", "length_ang": 2.219, "bond_order": 0.34, "charge": -0.72, "hydrogen_bonds_accepted": 0, "angle_from_the_leaving_atom": 82}, {"atoms": "Sn6–F10", "group": "FH", "length_ang": 2.83, "bond_order": 0.07, "charge": -0.57, "hydrogen_bonds_accepted": 0, "angle_from_the_leaving_atom": 74}, {"atoms": "Sn6–O11", "group": "OH", "length_ang": 2.012, "bond_order": 0.64, "charge": -0.94, "hydrogen_bonds_accepted": 0, "angle_from_the_leaving_atom": 91}, {"atoms": "Sn6–O12", "group": "OH", "length_ang": 1.996, "bond_order": 0.67, "charge": -0.93, "hydrogen_bonds_accepted": 0, "angle_from_the_leaving_atom": 136}], "other_changing_bonds": [{"atoms": "O1–H16", "length_ang": 1.346, "bond_order": 0.3}, {"atoms": "F10–H16", "length_ang": 1.038, "bond_order": 0.52}]}, {"point": "intermediate 1", "what": "an intermediate with the bond whole, and a new group other than water on the metal", "molecules": "Sn₂H₁₁O₉F", "free_energy_at_25_C_kJ_per_mol": {"ωB97M-V": -98.5, "PBE0-D3(BJ)": -81.2, "r²SCAN-D4": -107.5, "LC-ωPBE-D3(BJ)": -93.2, "ωB97M-V in C-PCM": -104.4}, "energy_without_thermal_terms_by_ωB97M-V_kJ_per_mol": -172.5, "centre": "Sn6", "centre's_charge": 2.02, "centre's_neighbours": [{"atoms": "Sn6–O5", "group": "OH(Sn), which leaves", "length_ang": 2.108, "bond_order": 0.44, "charge": -0.85, "hydrogen_bonds_accepted": 0}, {"atoms": "Sn6–O7", "group": "OH₂", "length_ang": 2.185, "bond_order": 0.35, "charge": -0.72, "hydrogen_bonds_accepted": 0, "angle_from_the_leaving_atom": 85}, {"atoms": "Sn6–O8", "group": "OH₂", "length_ang": 2.196, "bond_order": 0.33, "charge": -0.73, "hydrogen_bonds_accepted": 0, "angle_from_the_leaving_atom": 84}, {"atoms": "Sn6–F10", "group": "F", "length_ang": 2.005, "bond_order": 0.47, "charge": -0.68, "hydrogen_bonds_accepted": 0, "angle_from_the_leaving_atom": 88}, {"atoms": "Sn6–O11", "group": "OH", "length_ang": 2.012, "bond_order": 0.63, "charge": -0.95, "hydrogen_bonds_accepted": 0, "angle_from_the_leaving_atom": 94}, {"atoms": "Sn6–O12", "group": "OH", "length_ang": 2.008, "bond_order": 0.63, "charge": -0.95, "hydrogen_bonds_accepted": 0, "angle_from_the_leaving_atom": 167}], "imaginary_modes_counted_as_real_per_cm": ["23i"]}, {"point": "saddle 2", "what": "Between the two ends of its descents, Sn6–O5 breaks.", "unstable_mode_per_cm": "55i", "that_mode_mostly_changes": ["O5–Sn6"], "free_energy_at_25_C_kJ_per_mol": {"ωB97M-V": -55.2, "PBE0-D3(BJ)": -41.7, "r²SCAN-D4": -64.6, "LC-ωPBE-D3(BJ)": -50.3, "ωB97M-V in C-PCM": -59.5}, "energy_without_thermal_terms_by_ωB97M-V_kJ_per_mol": -129.8, "centre": "Sn6", "centre's_charge": 2.03, "centre's_neighbours": [{"atoms": "Sn6–O5", "group": "OH(Sn), which leaves", "length_ang": 3.335, "bond_order": 0.04, "charge": -0.91, "hydrogen_bonds_accepted": 0}, {"atoms": "Sn6–O7", "group": "OH", "length_ang": 2.011, "bond_order": 0.6, "charge": -0.87, "hydrogen_bonds_accepted": 1, "angle_from_the_leaving_atom": 67}, {"atoms": "Sn6–O8", "group": "OH₂", "length_ang": 2.178, "bond_order": 0.35, "charge": -0.73, "hydrogen_bonds_accepted": 0, "angle_from_the_leaving_atom": 93}, {"atoms": "Sn6–F10", "group": "F", "length_ang": 2.011, "bond_order": 0.48, "charge": -0.67, "hydrogen_bonds_accepted": 0, "angle_from_the_leaving_atom": 82}, {"atoms": "Sn6–O11", "group": "OH", "length_ang": 1.988, "bond_order": 0.68, "charge": -0.93, "hydrogen_bonds_accepted": 0, "angle_from_the_leaving_atom": 178}, {"atoms": "Sn6–O12", "group": "OH", "length_ang": 1.985, "bond_order": 0.68, "charge": -0.92, "hydrogen_bonds_accepted": 0, "angle_from_the_leaving_atom": 67}]}, {"point": "the products' complex", "molecules": "SnH₆O₅ + SnH₅O₄F", "free_energy_at_25_C_kJ_per_mol": {"ωB97M-V": -57.5, "PBE0-D3(BJ)": -49.2, "r²SCAN-D4": -68.0, "LC-ωPBE-D3(BJ)": -54.2, "ωB97M-V in C-PCM": -56.9}, "energy_without_thermal_terms_by_ωB97M-V_kJ_per_mol": -133.5, "centre": "Sn6", "centre's_charge": 2.04, "centre's_neighbours": [{"atoms": "Sn6–O5", "group": "OH₂(Sn), which leaves", "length_ang": 3.94, "bond_order": 0, "charge": -0.72, "hydrogen_bonds_accepted": 0}, {"atoms": "Sn6–O7", "group": "OH", "length_ang": 1.974, "bond_order": 0.7, "charge": -0.95, "hydrogen_bonds_accepted": 0}, {"atoms": "Sn6–O8", "group": "OH₂", "length_ang": 2.194, "bond_order": 0.34, "charge": -0.73, "hydrogen_bonds_accepted": 0}, {"atoms": "Sn6–F10", "group": "F", "length_ang": 2.017, "bond_order": 0.47, "charge": -0.68, "hydrogen_bonds_accepted": 0}, {"atoms": "Sn6–O11", "group": "OH", "length_ang": 2.009, "bond_order": 0.6, "charge": -0.87, "hydrogen_bonds_accepted": 1}, {"atoms": "Sn6–O12", "group": "OH", "length_ang": 1.984, "bond_order": 0.7, "charge": -0.92, "hydrogen_bonds_accepted": 0}]}], "barrier": {"at_25_C_kJ_per_mol": {"ωB97M-V": 43.3, "PBE0-D3(BJ)": 39.5, "r²SCAN-D4": 42.9, "LC-ωPBE-D3(BJ)": 42.9, "ωB97M-V in C-PCM": 47.5}, "range_over_the_methods_kJ_per_mol": 8.0, "that_range_as_percent_of_ωB97M-V's_barrier": 18, "by_ωB97M-V_it_runs": "from intermediate 1 to saddle 2", "its_parts_by_ωB97M-V_kJ_per_mol": {"energy_in_a_vacuum": 7.7, "the_continuum": 35.1, "zero_point_energy": -1.5, "thermal_enthalpy": -1.8, "minus_T_times_entropy": 3.9}, "the_same_rise_by_the_structures'_B3LYP-D4_kJ_per_mol": 43.3}, "rates": [{"celsius": 25, "barrier_by_ωB97M-V_kJ_per_mol": 43.3, "log10_of_the_rate_per_second_with_1_mol_per_L_of_etchant": {"ωB97M-V": 5.2, "PBE0-D3(BJ)": 5.9, "r²SCAN-D4": 5.3, "LC-ωPBE-D3(BJ)": 5.3, "ωB97M-V in C-PCM": 4.5}}, {"celsius": 80, "barrier_by_ωB97M-V_kJ_per_mol": 44.0, "log10_of_the_rate_per_second_with_1_mol_per_L_of_etchant": {"ωB97M-V": 6.4, "PBE0-D3(BJ)": 6.9, "r²SCAN-D4": 6.4, "LC-ωPBE-D3(BJ)": 6.4, "ωB97M-V in C-PCM": 5.8}}], "another_path": {"mechanism": "binding first: the metal takes a new group, beside its waters or in place of one, and the bond breaks afterwards", "points": ["the reactants' complex", {"point": "saddle 3", "what": "Between the two ends of its descents, Sn6–F10 forms and H17 moves from F10 to O8.", "unstable_mode_per_cm": "50i", "that_mode_mostly_changes": ["Sn6–F10"], "free_energy_at_25_C_kJ_per_mol": {"ωB97M-V": -28.8, "PBE0-D3(BJ)": -17.3, "r²SCAN-D4": -39.1, "LC-ωPBE-D3(BJ)": -23.5, "ωB97M-V in C-PCM": -33.3}, "energy_without_thermal_terms_by_ωB97M-V_kJ_per_mol": -93.8, "centre": "Sn6", "centre's_charge": 2.0, "centre's_neighbours": [{"atoms": "Sn6–O5", "group": "O(Sn), which leaves", "length_ang": 1.952, "bond_order": 0.74, "charge": -1.04, "hydrogen_bonds_accepted": 0}, {"atoms": "Sn6–O7", "group": "OH", "length_ang": 1.983, "bond_order": 0.7, "charge": -0.92, "hydrogen_bonds_accepted": 0, "angle_from_the_leaving_atom": 110}, {"atoms": "Sn6–F10", "group": "FH", "length_ang": 3.064, "bond_order": 0.05, "charge": -0.61, "hydrogen_bonds_accepted": 1, "angle_from_the_leaving_atom": 82}, {"atoms": "Sn6–O11", "group": "OH", "length_ang": 2.006, "bond_order": 0.62, "charge": -0.88, "hydrogen_bonds_accepted": 1, "angle_from_the_leaving_atom": 103}, {"atoms": "Sn6–O12", "group": "OH", "length_ang": 1.98, "bond_order": 0.71, "charge": -0.92, "hydrogen_bonds_accepted": 0, "angle_from_the_leaving_atom": 117}], "other_changing_bonds": [{"atoms": "O8–H17", "length_ang": 1.255, "bond_order": 0.38}, {"atoms": "F10–H17", "length_ang": 1.099, "bond_order": 0.45}]}, {"point": "intermediate 2", "what": "an intermediate with the bond whole, and a new group other than water on the metal", "molecules": "Sn₂H₁₁O₉F", "free_energy_at_25_C_kJ_per_mol": {"ωB97M-V": -72.6, "PBE0-D3(BJ)": -54.4, "r²SCAN-D4": -82.1, "LC-ωPBE-D3(BJ)": -64.6, "ωB97M-V in C-PCM": -82.2}, "energy_without_thermal_terms_by_ωB97M-V_kJ_per_mol": -150.0, "centre": "Sn6", "centre's_charge": 2.0, "centre's_neighbours": [{"atoms": "Sn6–O5", "group": "O(Sn), which leaves", "length_ang": 1.996, "bond_order": 0.63, "charge": -1.05, "hydrogen_bonds_accepted": 0}, {"atoms": "Sn6–O7", "group": "OH₂", "length_ang": 2.233, "bond_order": 0.31, "charge": -0.73, "hydrogen_bonds_accepted": 0, "angle_from_the_leaving_atom": 90}, {"atoms": "Sn6–O8", "group": "OH₂", "length_ang": 2.265, "bond_order": 0.28, "charge": -0.7, "hydrogen_bonds_accepted": 0, "angle_from_the_leaving_atom": 82}, {"atoms": "Sn6–F10", "group": "F", "length_ang": 2.01, "bond_order": 0.47, "charge": -0.68, "hydrogen_bonds_accepted": 0, "angle_from_the_leaving_atom": 92}, {"atoms": "Sn6–O11", "group": "OH", "length_ang": 2.049, "bond_order": 0.54, "charge": -0.89, "hydrogen_bonds_accepted": 1, "angle_from_the_leaving_atom": 94}, {"atoms": "Sn6–O12", "group": "OH", "length_ang": 2.011, "bond_order": 0.63, "charge": -0.95, "hydrogen_bonds_accepted": 0, "angle_from_the_leaving_atom": 165}]}, {"point": "saddle 4", "what": "Between the two ends of its descents, H20 moves from O3 to O11 and H21 moves from O11 to O5.", "unstable_mode_per_cm": "290i", "that_mode_mostly_changes": ["O3–H20", "O11–H20", "O5–H21"], "free_energy_at_25_C_kJ_per_mol": {"ωB97M-V": -33.6, "PBE0-D3(BJ)": -28.8, "r²SCAN-D4": -52.9, "LC-ωPBE-D3(BJ)": -33.7, "ωB97M-V in C-PCM": -38.8}, "energy_without_thermal_terms_by_ωB97M-V_kJ_per_mol": -103.7, "centre": "Sn6", "centre's_charge": 2.01, "centre's_neighbours": [{"atoms": "Sn6–O5", "group": "O(Sn), which leaves", "length_ang": 2.054, "bond_order": 0.51, "charge": -1.0, "hydrogen_bonds_accepted": 1}, {"atoms": "Sn6–O7", "group": "OH", "length_ang": 1.998, "bond_order": 0.66, "charge": -0.94, "hydrogen_bonds_accepted": 0, "angle_from_the_leaving_atom": 88}, {"atoms": "Sn6–O8", "group": "OH", "length_ang": 2.002, "bond_order": 0.65, "charge": -0.94, "hydrogen_bonds_accepted": 0, "angle_from_the_leaving_atom": 95}, {"atoms": "Sn6–O9", "group": "OH", "length_ang": 2.029, "bond_order": 0.57, "charge": -0.88, "hydrogen_bonds_accepted": 1, "angle_from_the_leaving_atom": 89}, {"atoms": "Sn6–F10", "group": "F", "length_ang": 2.031, "bond_order": 0.45, "charge": -0.69, "hydrogen_bonds_accepted": 0, "angle_from_the_leaving_atom": 177}], "other_changing_bonds": [{"atoms": "O3–H20", "length_ang": 1.354, "bond_order": 0.3}, {"atoms": "O5–H21", "length_ang": 1.476, "bond_order": 0.22}, {"atoms": "O11–H20", "length_ang": 1.109, "bond_order": 0.53}, {"atoms": "O11–H21", "length_ang": 1.054, "bond_order": 0.61}]}, "intermediate 1", "saddle 2", "the products' complex"], "barrier_at_25_C_kJ_per_mol": {"ωB97M-V": 43.3, "PBE0-D3(BJ)": 39.5, "r²SCAN-D4": 42.9, "LC-ωPBE-D3(BJ)": 42.9, "ωB97M-V in C-PCM": 47.5}}, "net_reaction": {"about": "That bond's reaction with the neutral reagent, between separate molecules in the continuum with no explicit water, each at 1 mol/L but for water, which is pure. Against eight measured equilibria, ωB97M-V's net reactions are 28 kJ/mol (109%) too favourable for the four in which HF replaces a borate's OH, and 6 (47%) off on average for the rest. Against the NBS tables (Wagman et al., J. Phys. Chem. Ref. Data 11, Suppl. 2, 1982), ωB97M-V in SMD hydrates a lone HF 14 kJ/mol (43%) too weakly, and a water 4 kJ/mol (16%) too strongly, which by itself makes the side with HF too high.", "smiles": "F + [OH][Sn]([OH])([OH])[O][Sn]([OH])([OH])[OH] >> [OH][Sn]([OH])([OH])[F] + [OH][Sn]([OH])([OH])[OH]", "free_energy_at_25_C_kJ_per_mol": {"ωB97M-V": -36.4, "PBE0-D3(BJ)": -34.4, "r²SCAN-D4": -37.4, "LC-ωPBE-D3(BJ)": -36.9, "CCSD(T)": -28.8, "ωB97M-V in C-PCM": -29.8}, "energy_without_thermal_terms_by_ωB97M-V_kJ_per_mol": -13.9}, "other_saddles_or_held_points": {"about": "These are the structures' own B3LYP-D4 energies, with no thermal terms, above the reactants' complex. None is on the paths above.", "list": [{"between": ["the products' complex", "an intermediate with the bond whole, and a new group other than water on the metal"], "is_a_saddle": true, "energy_kJ_per_mol": -3.0, "changing_bonds_ang": ["O–Sn 2.82"]}, {"between": ["intermediate 1", "a side reaction's product"], "is_a_saddle": true, "energy_kJ_per_mol": 10.1, "changing_bonds_ang": ["Sn–O 2.40", "O–H 1.25", "O–H 1.18"]}]}, "starts_in_the_search": 10807, "series": ["M(OH)₃–OM(OH)₃, in which what changes is the element M", "Sn(OH)₃ bound to a metal through O, in which what changes is the group that leaves", "Sn(OH)₃–OSn(OH)₃ with each etchant"], "structures_ang": {"the separate cluster": ["O -0.421 2.334 -2.634", "Sn 0.180 0.632 -1.827", "O -1.184 -0.805 -1.900", "O 1.748 0.266 -2.974", "O 0.705 0.895 0.064", "Sn 0.072 -0.106 1.635", "O -0.636 1.274 2.857", "O -1.339 -1.302 0.886", "O 1.493 -1.067 2.622", "H -1.204 2.687 -2.177", "H -1.347 -1.128 -0.982", "H 2.152 -0.593 -2.761", "H -0.697 0.946 3.771", "H -1.331 -2.187 1.290", "H 1.810 -1.846 2.132"], "the reactants' complex": ["O -2.229 -0.384 0.942", "Sn -0.462 0.135 1.810", "O -0.106 2.006 2.403", "O 1.003 -1.172 1.360", "O -0.006 0.972 -0.136", "Sn 0.889 0.399 -1.915", "O -0.287 -0.193 -3.402", "O 0.536 -1.622 -1.168", "O -1.044 -0.668 3.573", "F -2.109 -1.911 -0.911", "O 1.038 2.308 -2.552", "O 2.801 -0.112 -1.706", "H -2.859 -0.724 1.600", "H -0.447 0.543 -4.016", "H 1.045 -1.884 2.020", "H -2.184 -1.258 -0.112", "H -0.430 -1.840 -1.177", "H -0.410 -0.467 4.280", "H 0.797 -1.648 -0.193", "H 1.592 2.841 -1.958", "H 3.374 0.636 -1.946", "H -0.158 1.933 -0.137", "H -0.344 2.109 3.339"], "saddle 1": ["O -1.932 -0.269 0.754", "Sn -0.292 0.032 1.905", "O 0.150 1.810 2.688", "O 1.159 -1.327 1.585", "O 0.513 0.910 0.093", "Sn 0.729 0.356 -1.902", "O 2.633 0.599 -2.416", "O 1.287 -1.580 -0.972", "O -1.201 -0.843 3.482", "F -2.055 0.602 -1.459", "O 0.229 2.204 -2.518", "O -0.265 -0.820 -3.172", "H -2.746 -0.488 1.236", "H 3.162 -0.185 -2.198", "H 1.049 -2.107 2.154", "H -2.058 0.232 -0.489", "H 0.716 -2.306 -1.277", "H -0.674 -0.749 4.292", "H 1.284 -1.603 0.045", "H -0.723 2.346 -2.386", "H -1.200 -0.554 -3.172", "H 0.418 1.879 0.128", "H -0.182 1.862 3.600"], "intermediate 1": ["O -1.265 -1.697 -0.501", "Sn -0.078 -1.648 1.135", "O 0.198 -3.644 1.337", "O -0.805 -1.417 2.976", "O -0.433 0.473 0.991", "Sn -0.091 1.958 -0.465", "O 1.836 0.963 -0.732", "O -0.876 0.446 -1.852", "O 1.836 -1.137 0.726", "F 0.829 3.035 0.954", "O -1.914 2.782 -0.248", "O 0.503 3.063 -2.033", "H -1.289 -2.575 -0.914", "H 1.930 0.094 -0.200", "H -0.813 -2.268 3.445", "H 2.061 0.763 -1.656", "H -1.050 -0.465 -1.424", "H 2.395 -1.905 0.524", "H -0.313 0.297 -2.630", "H -2.395 2.383 0.494", "H -0.202 3.672 -2.307", "H -0.593 0.868 1.864", "H 0.530 -4.041 0.516"], "saddle 2": ["O -0.499 1.499 -1.374", "Sn -0.397 -0.433 -1.974", "O 1.729 -0.239 -1.383", "O -2.325 -0.653 -2.553", "O -0.302 -1.809 -0.525", "Sn 0.200 0.070 2.184", "O 1.905 -0.338 1.201", "O 0.207 1.927 1.046", "O 0.387 -0.740 -3.778", "F 0.183 -1.726 3.088", "O 0.552 1.184 3.793", "O -1.708 0.017 1.635", "H -1.385 1.866 -1.531", "H 1.848 -0.249 -0.374", "H -2.925 -0.597 -1.792", "H 2.243 -1.217 1.443", "H -0.067 1.798 0.063", "H -0.317 -0.866 -4.435", "H 1.057 2.400 1.047", "H 0.675 0.629 4.580", "H -2.064 -0.881 1.731", "H -1.181 -2.193 -0.372", "H 2.183 0.552 -1.719"], "the products' complex": ["O -0.028 -0.033 -1.990", "Sn 1.302 -1.284 -1.130", "O 1.856 -0.700 0.707", "O 2.950 -0.723 -2.168", "O -0.448 -2.061 -0.045", "Sn -1.218 1.436 1.597", "O 0.732 1.692 1.435", "O -1.549 1.470 -0.571", "O 1.389 -3.174 -1.753", "F -1.279 1.304 3.609", "O -1.874 -0.451 1.390", "O -2.389 3.038 1.564", "H 0.399 0.504 -2.679", "H 1.153 0.835 1.165", "H 3.165 0.211 -2.017", "H -1.071 -2.560 -0.599", "H -0.930 0.876 -1.131", "H 2.117 -3.280 -2.386", "H -1.517 2.359 -0.964", "H -2.012 -0.867 2.258", "H -2.558 3.346 2.470", "H -1.002 -1.412 0.510", "H 2.812 -0.524 0.727"], "saddle 3": ["O -2.615 0.398 0.838", "Sn -0.405 0.449 1.369", "O -0.583 2.326 2.092", "O -0.456 -1.696 0.711", "O -0.194 1.059 -0.538", "Sn 0.470 0.214 -2.167", "O -0.729 0.655 -3.684", "O 1.654 0.191 1.584", "O -0.928 -0.415 3.111", "F 2.834 -0.470 -0.342", "O 0.138 -1.738 -1.846", "O 2.298 0.704 -2.748", "H -2.792 0.281 -0.112", "H -0.461 1.480 -4.124", "H -1.304 -2.139 0.879", "H -3.135 -0.286 1.298", "H 2.299 -0.173 0.571", "H -1.101 0.268 3.778", "H 1.889 -0.374 2.338", "H 0.866 -2.311 -2.143", "H 2.882 0.443 -2.006", "H -0.237 -1.846 -0.261", "H -0.390 2.979 1.401"], "intermediate 2": ["O 0.633 -3.136 -1.172", "Sn 1.372 -1.351 -0.576", "O 2.418 0.496 0.229", "O 1.006 -1.681 1.391", "O -0.066 -0.155 -1.206", "Sn -1.119 1.211 -0.201", "O -1.079 -0.106 1.601", "O -2.851 -0.126 -0.789", "O 3.082 -1.608 -1.571", "F -1.461 2.294 -1.860", "O 0.547 2.245 0.392", "O -2.498 2.182 0.896", "H 1.144 -3.496 -1.915", "H -1.122 0.376 2.445", "H 0.759 -2.608 1.548", "H -0.288 -0.735 1.653", "H -2.703 -0.636 -1.605", "H 3.653 -0.829 -1.471", "H -3.704 0.330 -0.899", "H 2.895 0.352 1.064", "H -2.774 2.992 0.439", "H 0.406 2.736 1.218", "H 1.748 1.250 0.392"], "saddle 4": ["O 2.568 -0.844 1.738", "Sn 0.921 0.165 1.263", "O -0.190 -0.895 2.684", "O 0.553 1.972 2.011", "O -0.256 -0.529 -0.178", "Sn -0.944 0.319 -1.918", "O -1.807 -1.429 -2.356", "O -1.945 1.790 -1.000", "O 0.981 0.678 -2.449", "F -1.549 1.106 -3.690", "O -1.610 -2.136 1.156", "O 2.137 1.249 -0.245", "H 2.177 2.210 -0.102", "H 0.363 -1.382 3.317", "H 0.011 1.898 2.814", "H -2.236 -1.383 -3.226", "H -1.813 1.728 -0.040", "H 1.051 1.251 -3.230", "H 3.323 -0.537 1.210", "H -1.021 -1.712 1.994", "H -1.135 -1.557 0.413", "H -1.347 -3.063 1.025", "H 1.772 1.101 -1.191"]}, "run_times": ["search by a learned potential (OrbMol-v2) plus a model of solvation, 6 runs (8 to 23 atoms): 65 to 1,254 s each on 16 vCPUs (AMD EPYC, Intel Xeon).", "convergence of saddles, with the descents to their ends, by B3LYP-D4 in C-PCM water, in PySCF, 9 runs (23 atoms): 111 to 1,130 s each on 8 vCPUs (AMD EPYC, Intel Xeon).", "relaxation of the lowest candidates by B3LYP-D4 in C-PCM water, in PySCF, 6 runs (15 to 23 atoms): 288 to 677 s each on 8 vCPUs (AMD EPYC, Intel Xeon).", "vibrations by B3LYP-D4 in C-PCM water, in PySCF, 10 runs (15 to 23 atoms): 254 to 1,106 s each on 16 vCPUs (AMD EPYC, Intel Xeon).", "def2-TZVPD single points in PySCF, in four functionals in SMD water, and in ωB97M-V also in C-PCM and a vacuum, 16 runs (2 to 23 atoms): 11 to 1,521 s each on 4 vCPUs (AMD EPYC, Intel Xeon).", "relaxation of the lowest candidates by B3LYP-D4 in C-PCM water, in PySCF, 4 runs (2 to 9 atoms): 12 to 130 s each on 4 vCPUs (AMD EPYC).", "vibrations by B3LYP-D4 in C-PCM water, in PySCF, 4 runs (2 to 9 atoms): 7 to 149 s each on 4 vCPUs (AMD EPYC, Intel Xeon).", "search by a learned potential (OrbMol-v2) plus a model of solvation, 3 runs (2 to 9 atoms): 11 to 213 s each on 4 vCPUs (AMD EPYC)."]}